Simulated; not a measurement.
{"step": "NH3* + F* → NH2* + HF*", "face": "θ-CuAl₂(101)", "about": "Part of a network of reactions for the thermal atomic layer deposition of CuAl2 on itself. The slab was cut from the crystal at rev-vdW-DF2's lattice (a = 6.044, c = 4.870 Å), and is 6.3 Å thick, with its lowest 42% of atoms held and Al and Cu outermost. In rev-vdW-DF2 its surface energy is 20% above that of the lowest face that was tried, (001), at chemical potentials midway between those of the film's equilibria with its two neighbouring solids. In rev-vdW-DF2's tests of this slab with Cl, CO and an adatom, a finer k-mesh than the energies' moved an energy of adsorption by up to 0.03 eV (2.5%), a wider cell (where the site was the same) by 0.01 eV (1.1%), and more held layers by 0.11 eV (10.4%), where the percentages are of those energies' mean size. By rev-vdW-DF2's static energies this ending would take up more Al even at the film's Al-poor limit, so a lone fragment here binds to a face that would probably be partly covered. The film is taken to be this form of the crystal, though it may grow in another, or be amorphous.", "method": "Plane-wave PAW DFT in our DFT code. rev-vdW-DF2 made the structures and vibrations, from starts that learned potentials proposed, and r²SCAN+rVV10, optB88-vdW and RPBE are single points on those structures. optB88-vdW is close kin to rev-vdW-DF2, so their agreement shows little, and RPBE has no dispersion, so it binds large fragments too weakly. A star marks what is adsorbed. Each fragment is alone in its cell on a clean face, where a film that grows is crowded and rough. Energies are electronic, with no zero-point energy unless they say so. The slab is Al48Cu24, with its lowest 30 atoms held, in a cell of 1.41 nm² by 22.5 Å, with a dipole correction. Its k-mesh is 2×2 shifted for structures and 3×3 shifted for energies, which are extrapolated from a Gaussian smearing of 0.2 eV. Each energy had a search for lower electronic states. rev-vdW-DF2's also tested for a magnet, and the other methods have spin only where it found one. Wavenumbers are with the slab held still, so by the reduced mass the stretch of a bond to one of its atoms is too low, by up to about half where that atom is much the lighter. Reactants and products are each at their lowest found, and apart, from runs that aren't among those timed here. Atoms count as bonded within 1.22 times the sum of their covalent radii plus 0.1 Å, and hollows of different stacking aren't told apart.", "search": "The learned potential PET-MAD began 18 scans and 40 guesses with the bonds half made, and refined the lowest, which it also tried at 24 other places. Another learned potential climbed from 32 copies of the lowest tops. DFT tried 4 of the lowest paths, and a lower one may exist. Moves between sites and conformers are taken to be faster than the step. One calculator jumped between all these structures, which is the likely cause of any warning on its trajectory's energy.", "known_errors": ["Against 15 barriers of small molecules on Ru, Rh, Ir and NiAl, derived from measurements (three are those of functionals that match molecular beams, one of them RPBE), the mean absolute error was 0.41 eV (46% of the mean size) in rev-vdW-DF2, 0.50 (55%) in r²SCAN+rVV10, 0.35 (39%) in optB88-vdW and 0.16 (18%) in RPBE. On average rev-vdW-DF2 put the 7 from the gas 0.56 eV (77%) too low, the 5 splittings on the surface 0.29 eV (31%) too low and the 3 recombinations 0.28 eV (22%) too high. In rev-vdW-DF2, 29 differences between them of over 0.2 eV (0.87 on average) were 58% off, and 86% had the right sign. So rev-vdW-DF2 missed our pass mark (0.2 eV and 25%, with differences under 50% off and 85% right in sign). RPBE met it. Trends between faces are barely tested. No measured case had a halogen, a precursor or a large ligand, or was on Mo or a silicide.", "A random 162 steps were searched again on PET-MAD alone, about three times as hard and from another seed. In rev-vdW-DF2 its top was over 0.1 eV lower (about 14% of a typical barrier) in 24, and that much higher in 11. Only 10 of the lower ones were converged saddles that lead to the products, and those were at most 0.5 eV lower.", "As a test of the program alone, VASP made r²SCAN+rVV10 single points on the same structures for 1099 steps of smaller fragments without spin. Its barriers differed from our DFT code's by a mean 0.004 eV (0.6% of their mean size), and by at most 0.03."], "outcome": "The top is a saddle that was converged on DFT's forces, with a negative curvature along its mode. DFT relaxations from its two sides gave the structures before and after it. Those could stop at 0.05 eV/Å, so either may be a shelf and no true minimum.", "top_above_the_reactants_eV": {"rev-vdW-DF2": 1.35, "r²SCAN+rVV10": 1.47, "optB88-vdW": 1.36, "RPBE": 1.36, "range": "0.12 eV, 9% of their mean size (0.12 eV without RPBE)"}, "reaction_energy_eV": {"rev-vdW-DF2": 1.2, "r²SCAN+rVV10": 1.32, "optB88-vdW": 1.24, "RPBE": 1.21, "range": "0.12 eV, 10% of their mean size (0.12 eV without RPBE)", "signs": "agree"}, "rates": {"about": "By transition-state theory, at kT/h over the highest in free energy of the top and the two sides, with no tunnelling, diffusion or count of equivalent paths. Where two fragments meet, a constant is per site, and is to be multiplied by both coverages. The adsorbate's atoms vibrate harmonically on a rigid slab, with imaginary modes and those under 50 cm⁻¹ raised to that, which understates the entropy of what is loosely bound.", "°C": [200, 300, 400], "forward": {"rev-vdW-DF2_zero_point_change_to_the_top_eV": -0.07, "rev-vdW-DF2_prefactor_over_the_top_at_300_°C_per_s": "3.0e+12", "log10_rate_constant_per_s": {"rev-vdW-DF2": [-1.2, 1.2, 2.9], "r²SCAN+rVV10": [-2.5, 0.2, 2.0], "optB88-vdW": [-1.3, 1.1, 2.8], "RPBE": [-1.3, 1.1, 2.8], "range": [1.3, 1.0, 0.9], "range_without_RPBE": [1.3, 1.0, 0.9]}}, "backward": {"rev-vdW-DF2_zero_point_change_to_the_top_eV": 0.01, "rev-vdW-DF2_prefactor_over_the_top_at_300_°C_per_s": "2.4e+12", "log10_rate_constant_per_s": {"rev-vdW-DF2": [10.7, 11.0, 11.2], "r²SCAN+rVV10": [10.6, 10.9, 11.1], "optB88-vdW": [10.9, 11.2, 11.3], "RPBE": [10.6, 10.9, 11.1], "range": [0.3, 0.3, 0.2], "range_without_RPBE": [0.3, 0.3, 0.2]}}}, "in_rev-vdW-DF2": {"apart": {"NH3*": "N to 1 Al", "F*": "F to 1 Al", "HF*": "no bond to the slab", "NH2*": "N to 1 Al and 1 Cu"}, "along_the_path": {"before": {"eV_against_the_top_on_the_structures_mesh": -1.47, "parting_N1–H2_Å": 1.04, "forming_H2–F5_Å": 1.88, "bonded": "N to 1 Al; F to 1 Al"}, "top": {"eV_against_the_top_on_the_structures_mesh": 0.0, "parting_N1–H2_Å": 1.83, "forming_H2–F5_Å": 0.97, "bonded": "N to 1 Al"}, "after": {"eV_against_the_top_on_the_structures_mesh": -0.13, "parting_N1–H2_Å": 2.78, "forming_H2–F5_Å": 0.95, "bonded": "N to 1 Al and 1 Cu"}}, "at_the_top": {"bonds_to_the_slab_Å": {"N1–Al(s)": [1.89]}, "own_bonds_Å": {"N1–H3": 1.02, "N1–H4": 1.03, "H2–F5": 0.97}, "bader_charge_e": -0.82, "bader_charges_e": {"N1": -1.44, "H2": 0.67, "H3": 0.36, "H4": 0.36, "F5": -0.77}, "work_function_eV": {"clean": 4.6, "with_it": 4.5}, "largest_move_of_a_slab_atom_Å": 0.21, "wavenumbers_cm-1": "61i 52 65 118 220 382 478 596 652 787 922 1501 3201 3321 3421", "structure_Å": "N1 0.00 0.00 1.46; H2 -0.39 -1.76 1.81; H3 0.90 0.28 1.86; H4 -0.69 0.04 2.22; F5 -0.82 -2.57 2.11; Al(s) -0.58 0.94 -0.07"}}, "notes_on_the_results": {"doubts": ["The minimum just before the top, with the reactants side by side, lies 0.14 eV below them apart, so the barrier from there is that much higher."]}, "run_times": ["a search for a fragment's poses with the learned potential PET-MAD (76 atoms): 172 s on 16 vCPUs (Intel Xeon).", "a search for a step's saddles with the learned potential PET-MAD (77 atoms): 845 s on 16 vCPUs (AMD EPYC).", "rev-vdW-DF2 search for a saddle and its ends in our DFT code, with the learned potential PET-MAD choosing the steps, 2 runs (77 atoms): 494 to 555 s each on 16 vCPUs (AMD EPYC, Intel Xeon).", "rev-vdW-DF2 relaxation of a slab in our DFT code (72 atoms): 53 s on 16 vCPUs (Intel Xeon).", "rev-vdW-DF2 single point on a slab in our DFT code, with a search for lower electronic states, 3 runs (72 to 77 atoms): 18 to 402 s each on 16 vCPUs (AMD EPYC, Intel Xeon).", "r²SCAN+rVV10 single point on a slab in our DFT code, with a search for lower electronic states, 2 runs (72 to 77 atoms): 152 to 223 s each on 16 vCPUs (Intel Xeon).", "optB88-vdW single point on a slab in our DFT code, with a search for lower electronic states, 2 runs (72 to 77 atoms): 28 to 77 s each on 16 vCPUs (AMD EPYC, Intel Xeon).", "RPBE single point on a slab in our DFT code, with a search for lower electronic states, 2 runs (72 to 77 atoms): 21 to 30 s each on 16 vCPUs (AMD EPYC).", "searches for saddles and their ends with a learned potential, and not DFT (77 atoms): 25 s on one shared H100.", "rev-vdW-DF2 force constants of an adsorbate by finite differences in our DFT code (77 atoms): 255 s on 16 vCPUs (AMD EPYC)."]}